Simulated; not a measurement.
{"formula": "Gd2O3", "space_group": "R-3c", "property": "electric field gradients and quadrupole couplings", "method": {"name": "r²SCAN", "program": "dft", "known_error": "In our tests on 74 crystals, none a known magnet or with a U, 83 quadrupole couplings lay typically 10% from the measured ones, but small ones can be far off, and in four salts with nearly degenerate d orbitals Fe's Mössbauer splittings were mostly 1.6 to 3 times too large."}, "notes": ["The gradients are for atoms at rest. Vzz is the tensor's principal value of largest size. A coupling is the size of eQVzz/h, for the isotope's tabulated quadrupole moment Q (Stone, IAEA, INDC(NDS)-0833, 2021).", "Spin–orbit coupling is left out, which can move the gradients at and beside Gd. In our tests it moved some heavy elements' by next to nothing, and Bi's in Bi₂Se₃ by over half.", "The gradient at Gd is less sure than the known error says: in our tests on three metals, Gd's was 0.4 to 1.6 times the measured one.", "The gradients are those of the magnetic state, whose order, uneven filling of the orbitals or slight distortion can give a site a gradient or an asymmetry that the structure's symmetry forbids. Where it makes a site's atoms differ, the largest is given. An NQR line leaves out the hyperfine field of that order, which would split it.", "The remaining notes are on the crystal's structure and ground state.", "The gap in r²SCAN is typically 20 to 30% too narrow, by our tests.", "r²SCAN can choose the wrong magnetic order, or give one to a crystal that really has none."], "caution": "The crystal's structure or ground state is in some doubt; see the notes after the results.", "values": {"sites": {"Gd": {"Vzz_1e21_V_per_m2": 11.7, "asymmetry": 0.0, "isotope": "155Gd", "quadrupole_coupling_size_MHz": 359, "highest_NQR_line_MHz": 180}, "O": {"Vzz_1e21_V_per_m2": -0.84, "asymmetry": 0.39, "Vzz_axis": "at 36° to its shortest bond (to Gd)", "isotope": "17O", "quadrupole_coupling_size_MHz": 0.519, "highest_NQR_line_MHz": 0.151}}}, "structure": {"cell": {"a": 5.899, "c": 15.235}, "sites": [["Gd", "12c", 0, 0, 0.1406], ["O", "18e", 0.2907, 0, 0.25]], "relaxed_in": "r²SCAN", "starting_structure": "a calculated one from the Alexandria database"}, "ground_state": {"method": "r²SCAN", "program": "dft", "energy_above_hull_meV_per_atom": 49, "magnetic_order": "antiferromagnetic"}, "notes_on_the_results": {"notes": ["By Löwdin's projections, O's p orbital along the axis of Vzz holds 1.67 electrons, and the two across it 1.66 each on average. These counts move charge from anions to cations, so they compare only between sites with like neighbours, and to about 0.03 electron. In our tests an imbalance of under 0.2 electron followed the gradient poorly.", "The remaining notes are on the crystal's structure and ground state.", "The crystal lies 49 meV per atom above another structure of this formula, a measured one (COD 4004084) in space group Ia-3."]}, "run_times": {"this_property": ["r²SCAN single point with electric field gradients (10 atoms, 320 k-points, spin-polarised): 82 s on 4 vCPUs (AMD EPYC).", "r²SCAN single point (10 atoms, 320 k-points, spin-polarised): 76 s on 4 vCPUs (AMD EPYC).", "Together these used 11 vCPU-minutes."]}}